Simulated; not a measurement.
{"formula": "Ti4FeRu", "space_group": "Amm2", "property": "a calculation that gave no result", "of": {"calculation": "a Mössbauer calculation", "settings": {"element": "Ru"}}, "method": {"name": "a Mössbauer calculation, for the crystal as relaxed in r²SCAN", "program": "dft"}, "notes": ["The remaining notes are on the crystal's structure and ground state.", "r²SCAN puts the magnetic metals Cr, Fe and Co too low in energy beside many of their compounds, so one that has been made can seem unstable, most of all where that element is among its competing phases.", "r²SCAN can give a metal moments that are too large, or that the real one lacks, and can choose the wrong order."], "caution": "The crystal's structure or ground state is in some doubt; see the notes after the results.", "structure": {"cell": {"a": 4.393, "b": 3.075, "c": 13.169}, "sites": [["Ti", "2a", 0, 0, 0], ["Ti", "2a", 0, 0, 0.3075], ["Ti", "2b", 0.5, 0, 0.1502], ["Ti", "2b", 0.5, 0, 0.4663], ["Fe", "2a", 0, 0, 0.6505], ["Ru", "2b", 0.5, 0, 0.81]], "relaxed_in": "r²SCAN", "starting_structure": "a calculated one from the Open Quantum Materials Database"}, "ground_state": {"method": "r²SCAN", "program": "dft", "energy_above_hull_meV_per_atom": 28, "magnetic_order": "antiferromagnetic", "kind_of_order_is_decided_in_this_method": false}, "notes_on_the_results": {"notes": ["The electrons settled in another state when they were calculated again.", "The remaining notes are on the crystal's structure and ground state.", "The magnetic order is undecided, since the lowest states are too close to rank with confidence."]}, "run_times": {"this_calculation": ["r²SCAN single point with electric field gradients, 3 runs (12 atoms, 1,056 k-points, spin-polarised): 2.3 to 5.7 min each on 16 vCPUs (AMD EPYC), summing to 11 min."]}}